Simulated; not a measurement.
{"formula": "Y2Ru3Si", "space_group": "R-3m", "property": "magnetic ordering temperature, exchange couplings and magnons", "method": {"name": "r²SCAN linear response, with a classical Monte Carlo", "program": "The DFT code and UppASD 6.0.2"}, "notes": ["The spins are turned slightly, with all the electrons free to relax, and the energy is mapped on E = −Σ J e·e over pairs of unit vectors, so a positive J favours parallel spins.", "The model leaves out anisotropy, which can hold a collinear order against a small gain.", "The Curie–Weiss temperature is much rougher than an ordering temperature, and can have the wrong sign where couplings compete.", "A coupling's neighbours are the number of such pairs that an atom of its first site has, on average.", "The remaining notes are on the crystal's structure and ground state.", "r²SCAN can give a metal moments that are too large, or that the real one lacks, and can choose the wrong order."], "caution": "Some of these results are doubtful; see the notes after them.", "structure": {"cell": {"a": 5.481, "c": 11.969}, "sites": [["Y", "6c", 0, 0, 0.3721], ["Ru", "9d", 0.5, 0, 0.5], ["Si", "3a", 0, 0, 0]], "relaxed_in": "r²SCAN", "starting_structure": "a calculated one from the Alexandria database"}, "values": {"neel_temperature_K": 235, "mean_field_temperature_K": 354, "curie_weiss_temperature_K": 337, "model_keeps_the_order": false, "magnon_bandwidth_meV": null, "mean_spins_with_what_they_induce_μB": {"Ru": 0.46}, "chief_couplings": [{"pair": "Ru–Ru", "distance_Å": 2.74, "neighbours": 4, "spins": "parallel", "J_meV": 16.5}, {"pair": "Ru–Ru", "distance_Å": 4.29, "neighbours": 4, "spins": "opposed", "J_meV": -0.7}, {"pair": "Ru–Ru", "distance_Å": 4.75, "neighbours": 4, "spins": "parallel", "J_meV": -2.6}, {"pair": "Ru–Ru", "distance_Å": 5.09, "neighbours": 2, "spins": "opposed", "J_meV": 1.7}, {"pair": "Ru–Ru", "distance_Å": 5.09, "neighbours": 4, "spins": "opposed", "J_meV": -0.7}, {"pair": "Ru–Ru", "distance_Å": 5.48, "neighbours": 4, "spins": "parallel", "J_meV": 7.0}, {"pair": "Ru–Ru", "distance_Å": 5.48, "neighbours": 2, "spins": "parallel", "J_meV": 0.3}, {"pair": "Ru–Ru", "distance_Å": 8.22, "neighbours": 4, "spins": "parallel", "J_meV": 2.2}]}, "ground_state": {"method": "r²SCAN", "program": "dft", "energy_above_hull_meV_per_atom": 58, "magnetic_order": "antiferromagnetic", "kind_of_order_is_decided_in_this_method": false}, "notes_on_the_results": {"notes": ["In this calculation it is a metal.", "All of one atom's couplings add up to: Ru +90.6 meV. In such a sum each counts as positive where it favours this order. The model fades them out between 12 and 24 Å, and each sum is of the faded ones, though the chief couplings are given whole. In the model, parallel spins lie 1.7 meV per spin above this order, with the structure held.", "Cooled in UppASD, the model ends in a spiral or canted state, 0.41 meV per spin below this order. That gain is 0.9% of the cooled state's energy. In that state the Ru–Ru pairs at 5.09 Å that are opposed in this order have a mean cosine of −0.71, and the Ru–Ru pairs at 13.16 Å that are opposed in this order have a mean cosine of +0.71.", "In a classical Monte Carlo (UppASD) the cooled state orders at 235 K, against 354 K in mean field. That state isn't the collinear order that was calculated, but is nearly level with it and has no net moment either, so its temperatures are taken for the crystal's. Moments this small change their size as they turn, which the model leaves out, so the temperatures may be wrong by a factor of two or more.", "The response is on a k-mesh of 500 points, with a smearing of 0.1 eV.", "A metal's distant couplings converge slowly. In our test on 142 metals of up to 16 atoms, by the force theorem, a k-mesh 1.5 times as fine, with the couplings faded out by 36 Å, changed the mean-field temperature by a median 1%. It changed those stiffnesses and magnon speeds that we would give as values by a median 3%, and one in ten by over 14%, and it reversed the order's stability against small turns in 9 of the metals.", "The remaining notes are on the crystal's structure and ground state.", "The magnetic order is undecided, since the lowest states are too close to rank with confidence.", "The ground state leaves out spin–orbit coupling, which is strong on Ru, and can change or remove the moments, and with them the order and any gap."]}, "run_times": {"this_property": ["r²SCAN single point (12 atoms, 108 k-points, spin-polarised, light settings): 13 s on 4 vCPUs (AMD EPYC).", "r²SCAN single point with exchange couplings (12 atoms, 500 k-points, spin-polarised): 12 min on 16 vCPUs (Intel Xeon).", "UppASD, classical Heisenberg Monte Carlo temperature scan with the model's ground state (6 spins and 5,034 couplings per cell, supercells of some thousands of spins): 8.1 min on 4 vCPUs (AMD EPYC).", "Together these used 3.7 vCPU-hours."]}}